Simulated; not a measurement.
{"material": "amorphous Si₇₉Al₂₁ oxynitride with 78% N", "family": "silicate glasses and oxynitrides", "design": {"base": "Si", "second": "Al", "second_percent": 21, "third": null, "third_percent": 0, "fourth": null, "fourth_percent": 0, "nitrogen": 78}, "nominal_atomic_percent": {"Al": 8.89, "N": 45.0, "O": 12.69, "Si": 33.43}, "method": "One cell of this glass, which learned potentials quenched from the melt and DFT then relaxed. One cell's values scatter about the glass's. Springs kept the hot anions from pairing. So fast a quench leaves more disorder than a real glass has, and the composition may really crystallise or unmix. VASP then calculated the cells in r²SCAN+rVV10 at one k-point, without spin. A cell counts as relaxed if no force is over 0.15 eV/Å. A learned potential proposes how the ions follow a strain or a field, and directions in which it slides are pinned. That can leave one cell's modulus a fifth too high. The moduli are Voigt's averages, an upper bound. Neighbours are counted within 1.32 times the cation's usual distance to its three nearest anions, and their means are over the cations. The mean bond length averages each kind of bond's median. The formation energy is from the elements' crystals and molecules, whose runs had their own cutoff and k-meshes, with no correction. The electrons' responses are plain r²SCAN's. The spectrum is of independent electrons on a finer mesh, with the empty bands raised by HSE06's shift. Tauc's line is fitted where α is 30,000 to 200,000 per cm, and no gap is given where it ends well below the cells' lowest transitions. The index is at 633 nm, from ε∞ in a finite field, with that spectrum's dispersion.", "check_against_measurements": {"summary": "Against measurements on dense films and bulk glasses of oxides and oxynitrides, this method's mean error, and its root-mean-square error in a change, were: density 1% low and 5% (45 cases); Young's modulus 18% low and 21% (29 cases); index 1% high and 3% (34 cases); dielectric constant κ 3% low and 37% (76 cases); Tauc gap 13% low and 23% (31 cases, and 1 with no value). Over amorphous materials of all sorts, they were 1% high and 2% for 50 bond lengths, and 1% high and 13% for 53 coordination numbers. No formation energy or thermal conductivity was compared.", "properties": {"density": {"bar": "met", "least_change_taken_as_resolved": "12%"}, "Young's modulus": {"bar": "missed, with an error in a change of 21% (23% among films), against a bar of 11% and 64% for predicting no change", "least_change_taken_as_resolved": "26%"}, "refractive index": {"bar": "missed, with an error in a change of 4.1% among films, against a bar of 3.5% and 19% for predicting no change", "least_change_taken_as_resolved": "7%"}, "dielectric constant κ": {"bar": "missed, with an error in a change of 37% (45% among films), against a bar of 15% and 90% for predicting no change", "least_change_taken_as_resolved": "45%"}, "Tauc gap": {"bar": "missed, with an error in a change of 23%, against a bar of 9% and 39% for predicting no change", "least_change_taken_as_resolved": "26%"}, "mean bond length": {"bar": "missed, with an error in a change of 2.7% among films, against a bar of 2% and 22% for predicting no change", "least_change_taken_as_resolved": "4%"}, "mean coordination number": {"bar": "missed, with an error in a change of 13% (15% among films), against a bar of 10% and 69% for predicting no change", "least_change_taken_as_resolved": "17%"}}}, "atoms_in_the_cell": {"Al": 9, "N": 43, "O": 13, "Si": 32}, "density_g_per_cm3": 3.03, "youngs_modulus_gpa": 225.246, "mean_coordination": 4.024, "mean_bond_length_angstrom": 1.746, "formation_energy_ev_per_atom": -1.534, "bulk_modulus_gpa": 145.231, "shear_modulus_gpa": 90.714, "failures": [], "structure_from_the_learned_potential": {"cubic_cell_side_angstrom": 10.247, "positions_angstrom": {"Al": [[9.971, 2.865, 5.837], [6.799, 2.852, 6.764], [7.782, 8.391, 2.027], [2.053, 1.637, 1.379], [9.289, 6.812, 0.266], [5.598, 5.408, 3.664], [9.923, 8.22, 4.203], [2.432, 1.686, 6.617], [4.8, 9.965, 1.501]], "N": [[5.502, 8.864, 7.488], [3.984, 5.972, 8.145], [0.688, 5.988, 0.854], [8.228, 2.143, 5.478], [0.704, 7.962, 2.748], [1.372, 6.193, 7.662], [1.114, 0.07, 1.363], [3.825, 1.284, 2.403], [4.629, 3.871, 3.478], [6.143, 2.38, 1.336], [2.743, 4.199, 10.083], [3.426, 8.78, 2.015], [5.329, 3.876, 6.228], [0.673, 1.104, 6.313], [8.574, 2.781, 2.586], [9.056, 8.605, 0.676], [7.945, 4.085, 7.564], [5.01, 10.136, 9.875], [5.358, 6.612, 2.331], [0.28, 4.489, 6.274], [0.459, 2.466, 4.164], [1.01, 3.178, 1.535], [9.999, 5.169, 3.189], [6.358, 9.525, 2.486], [2.359, 3.148, 7.66], [2.98, 4.946, 5.703], [7.823, 6.327, 1.461], [4.808, 2.626, 9.124], [1.935, 10.196, 3.921], [8.628, 9.974, 7.115], [0.607, 10.032, 8.967], [3.402, 0.392, 7.553], [3.114, 8.446, 8.939], [6.31, 1.183, 7.499], [4.5, 9.882, 4.804], [2.7, 6.34, 3.266], [7.03, 9.691, 5.321], [6.168, 1.684, 3.867], [9.548, 10.03, 4.297], [5.52, 4.962, 0.042], [3.125, 7.828, 6.198], [3.287, 2.091, 5.095], [7.741, 3.182, 10.004]], "O": [[8.791, 6.582, 6.628], [8.416, 6.266, 9.111], [4.896, 6.316, 5.106], [0.565, 7.205, 5.304], [8.868, 0.966, 0.589], [0.006, 4.092, 9.386], [5.824, 7.586, 10.065], [9.467, 2.044, 8.149], [6.376, 6.209, 7.26], [8.401, 7.435, 3.61], [3.408, 6.548, 0.578], [2.554, 1.416, 9.825], [7.312, 4.865, 3.852]], "Si": [[3.157, 6.507, 4.946], [8.897, 3.419, 8.8], [5.027, 5.485, 6.754], [5.122, 2.443, 2.693], [7.603, 2.559, 3.942], [3.751, 7.112, 2.078], [8.477, 0.271, 5.467], [6.026, 3.353, 10.154], [9.983, 9.978, 0.398], [1.827, 4.604, 6.969], [0.087, 6.182, 6.448], [10.224, 3.411, 2.866], [3.118, 2.883, 9.118], [9.978, 0.559, 7.718], [4.914, 8.59, 9.136], [6.854, 9.874, 7.037], [8.405, 5.843, 3.049], [0.63, 0.821, 4.524], [2.36, 10.05, 8.931], [1.01, 6.322, 2.533], [7.91, 2.175, 1.115], [3.4, 0.755, 4.066], [5.02, 1.009, 8.566], [7.857, 5.777, 7.695], [4.143, 9.233, 6.379], [1.803, 9.202, 2.453], [3.921, 5.42, 9.805], [4.031, 3.602, 5.082], [2.755, 7.169, 7.787], [6.201, 6.322, 0.871], [1.077, 4.426, 0.334], [6.052, 10.132, 4.047]]}}, "structure_relaxed_by_dft": {"cubic_cell_side_angstrom": 10.227, "positions_angstrom": {"Al": [[9.943, 2.828, 5.879], [6.787, 2.844, 6.757], [7.751, 8.368, 2.041], [2.063, 1.618, 1.381], [9.283, 6.792, 0.272], [5.568, 5.385, 3.661], [9.879, 8.193, 4.211], [2.423, 1.68, 6.604], [4.785, 9.939, 1.501]], "N": [[5.493, 8.855, 7.474], [3.972, 5.962, 8.127], [0.688, 5.965, 0.867], [8.193, 2.175, 5.453], [0.687, 7.938, 2.756], [1.359, 6.181, 7.657], [1.133, 0.042, 1.329], [3.816, 1.28, 2.384], [4.572, 3.877, 3.445], [6.135, 2.41, 1.329], [2.748, 4.191, 10.074], [3.422, 8.749, 2.022], [5.326, 3.871, 6.19], [0.69, 1.063, 6.293], [8.571, 2.777, 2.577], [9.018, 8.581, 0.682], [7.915, 4.093, 7.556], [4.982, 10.12, 9.863], [5.368, 6.589, 2.328], [0.266, 4.472, 6.276], [0.463, 2.459, 4.188], [1.038, 3.16, 1.554], [9.986, 5.137, 3.203], [6.346, 9.525, 2.479], [2.351, 3.141, 7.647], [2.979, 4.946, 5.703], [7.821, 6.281, 1.47], [4.797, 2.628, 9.095], [1.932, 10.175, 3.897], [8.606, 9.967, 7.088], [0.606, 10.019, 8.946], [3.4, 0.39, 7.541], [3.106, 8.431, 8.928], [6.298, 1.182, 7.49], [4.497, 9.893, 4.798], [2.697, 6.326, 3.268], [7.012, 9.694, 5.302], [6.161, 1.733, 3.85], [9.52, 10.007, 4.279], [5.528, 4.956, 0.016], [3.115, 7.827, 6.189], [3.259, 2.094, 5.075], [7.738, 3.143, 9.963]], "O": [[8.764, 6.583, 6.619], [8.398, 6.255, 9.105], [4.891, 6.308, 5.09], [0.563, 7.189, 5.303], [8.871, 0.968, 0.579], [0.023, 4.05, 9.379], [5.834, 7.583, 10.056], [9.476, 2.079, 8.026], [6.35, 6.212, 7.245], [8.356, 7.376, 3.634], [3.42, 6.536, 0.581], [2.558, 1.413, 9.805], [7.291, 4.726, 3.839]], "Si": [[3.143, 6.507, 4.945], [8.888, 3.416, 8.767], [5.007, 5.476, 6.739], [5.099, 2.453, 2.674], [7.556, 2.706, 3.932], [3.754, 7.09, 2.082], [8.444, 0.31, 5.429], [6.028, 3.343, 10.11], [9.959, 9.943, 0.393], [1.815, 4.597, 6.963], [0.078, 6.162, 6.445], [10.216, 3.38, 2.874], [3.111, 2.884, 9.102], [9.965, 0.545, 7.686], [4.911, 8.571, 9.119], [6.846, 9.857, 7.015], [8.401, 5.789, 3.045], [0.628, 0.809, 4.508], [2.361, 10.032, 8.933], [1.014, 6.301, 2.542], [7.904, 2.167, 1.119], [3.39, 0.762, 4.05], [5.01, 1.006, 8.552], [7.828, 5.78, 7.687], [4.137, 9.228, 6.362], [1.795, 9.166, 2.449], [3.921, 5.411, 9.78], [4.011, 3.596, 5.063], [2.741, 7.161, 7.779], [6.205, 6.3, 0.86], [1.084, 4.404, 0.35], [6.047, 10.16, 4.031]]}}, "run_times": ["melt and quench on the learned potential PET-MAD-S 1.6 (with VASP's single points, to correct its pressure), 6 runs (97 to 104 atoms): 2,746 to 5,376 s each on 4 vCPUs (AMD EPYC, Intel Xeon).", "r²SCAN+rVV10 relaxation in VASP, 6 runs (97 to 104 atoms): 244 to 735 s each on 16 vCPUs (AMD EPYC).", "r²SCAN response to a field in VASP, 3 runs (99 to 104 atoms): 413 to 783 s each on 16 vCPUs (AMD EPYC, Intel Xeon).", "r²SCAN+rVV10 force constants in VASP, 3 runs (99 to 104 atoms): 445 to 801 s each on 16 vCPUs (AMD EPYC).", "r²SCAN+rVV10 elastic constants in VASP, 6 runs (97 to 104 atoms): 750 to 3,866 s each on 16 vCPUs (AMD EPYC).", "HSE06 levels in VASP, 4 runs (99 to 104 atoms): 73 to 2,013 s each on 16 vCPUs (AMD EPYC, Intel Xeon).", "r²SCAN optical spectrum in VASP, 4 runs (99 to 104 atoms): 345 to 750 s each on 16 vCPUs (AMD EPYC, Intel Xeon).", "r²SCAN response to a field in VASP, with no result: 80 s on 16 vCPUs (AMD EPYC)."]}